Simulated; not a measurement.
{"kind": "a ferroelectric domain wall in a random alloy", "material": "Al₀.₉₅₈B₀.₀₄₂N", "phase": "wurtzite (P6₃mc), whose non-polar parent has flat hexagonal layers. That phase is assumed, and needn't be the stable one, nor switch in practice", "condition": "on its own relaxed lattice", "wall": "180° wall on (11-20), the armchair inversion boundary", "method": "Plane-wave PAW DFT at 0 K, with no applied field and no zero-point energy, in the DFT code, whose builds are named with the runs below. The main method is r²SCAN+rVV10, on whose forces the structures were relaxed. The periodic cell has 240 sites and two walls, and is 23 Å long. It holds one random arrangement (number 1), with the guests spread evenly over the planes, and its lattice is the single domain's, relaxed in the host's shape. The wall's energy is the mean of four walls, from two cells in which the domains have changed places, so that the alloy's local preference for either domain cancels. One wall was then put at four places, 1.5 Å apart, which climbing elastic bands join, with the wall held flat, so that all the rows of atoms in one plane reverse together. A wall that moves row by row meets lower barriers. The learned potential PET-MAD proposed starts and steps. It relaxed 6 shaken copies of each single domain, 11 of each place of the wall and several starting paths for each band, and DFT tried the lowest. A copy of a single domain in which a row had reversed wasn't counted, though in a rich alloy one can be lower. The values in r²SCAN, PBEsol, LDA and HSE06 are single points on the main method's structures, stretched as each one's lattice of the pure host is, which tend to agree better than separate relaxations would. In a rich alloy the pure host's stretch leaves the other methods under stress. The DFT code's energies are on a shifted 2×2×1 k-mesh, at a cutoff of 540 eV (510 in HSE06). Its search for lower electronic states was on for each of those points, which were closed shells, without spin.", "numerical_checks": "One arrangement in a small cell is only a sample. Along one series of AlScN the wall's energy strayed from a smooth trend by up to about 20%. Barriers hold only for the cell that is named, since in AlN eight lone defects' effects on one changed by 100% of their mean size, on average, in a cell of twice the area.", "series": ["The 180° wall on (11-20), the armchair inversion boundary, in AlN alloyed with B, in arrangement 1, changing the share of its Al that is replaced", "The 180° wall on (11-20), the armchair inversion boundary, in AlN with about 4% of its Al replaced, in arrangement 1, changing the guests"], "lab_check": "No measured barrier or binding energy was found, nor any directly measured wall energy, so those are unchecked. The main method met five of six marks on walls' structure and gap, which were set beforehand. At GaN's (10-10) wall one domain's Ga layers lie 7.5 pm along c from the other's N layers, against a measured 8 ± 1 (7% less), and the wall expands by 4.7 pm, against 0 ± 4, which is the miss (1.7% of the planes' spacing; Labat et al., doi:10.1021/acsnano.5b03857). That plane is lower than (11-20), as is seen. The gap there is unchanged within 0.4%, where luminescence suggests a fall of 0.55% (arXiv:1607.04036). That met its mark only barely, so small changes of a gap shouldn't be trusted. In GaN with 31% Sc, the steps between facing columns are 2% larger for the metals, and 15% smaller for N, than those imaged in a film that its authors modelled at that share (arXiv:2312.08645).", "wall_energy_mJ_per_m2": {"r²SCAN+rVV10": 310, "r²SCAN": 296, "PBEsol": 304, "LDA": 320, "HSE06": 300}, "mean_barrier_of_the_three_steps_in_both_directions_mJ_per_m2": {"r²SCAN+rVV10": 285, "r²SCAN": 284, "PBEsol": 259, "LDA": 274, "HSE06": 280}, "agreement": "The methods agree on the sign of the wall's energy, and span 8% of the largest value. The methods agree on the sign of the mean barrier to one step of the wall, and span 9% of the largest value.", "frame": "The wall lies in the xy plane, with the domain A above it and B below, and a step moves it upwards, so that B grows. From the non-polar parent, A's cations are shifted against its anions towards +x, and B's towards −x, and at a 90° wall both towards +z as well. A row is a line of atoms along x.", "steps": [{"band": 1, "cations_in_the_rows_that_reverse": {"Al": 8}, "barrier_upwards_and_downwards_eV": {"r²SCAN+rVV10": [1.847, 1.825], "r²SCAN": [1.849, 1.827], "PBEsol": [1.691, 1.675], "LDA": [1.762, 1.746], "HSE06": [1.818, 1.798]}}, {"band": 2, "cations_in_the_rows_that_reverse": {"Al": 7, "B": 1}, "barrier_upwards_and_downwards_eV": {"r²SCAN+rVV10": [1.908, 1.977], "r²SCAN": [1.905, 1.974], "PBEsol": [1.756, 1.825], "LDA": [1.831, 1.899], "HSE06": [1.876, 1.948]}}, {"band": 3, "cations_in_the_rows_that_reverse": {"Al": 8}, "barrier_upwards_and_downwards_eV": {"r²SCAN+rVV10": [1.861, 1.838], "r²SCAN": [1.867, 1.845], "PBEsol": [1.693, 1.664], "LDA": [1.76, 1.73], "HSE06": [1.831, 1.804]}}], "in_r²SCAN+rVV10": {"lattice_Å": {"a": 3.083, "c": 4.94}, "shift_between_the_domains_as_a_share_of_the_pure_host's": 0.996, "wall's_area_in_the_cell_Å2": 105.5, "pure_host's_wall_energy_mJ_per_m2": 299, "bonds_and_charges": {"about": "An ion's neighbours are the counter-ions within 1.27 times the mean of its three shortest bonds.", "in_a_single_domain": {"Al": {"ions_by_number_of_neighbours": {"4": 115}, "shortest_mean_longest_bond_Å": [1.853, 1.887, 1.945], "least_and_most_Bader_charge": [2.49, 2.5]}, "N": {"least_and_most_Bader_charge": [-2.51, -2.4]}, "B": {"ions_by_number_of_neighbours": {"4": 5}, "shortest_mean_longest_bond_Å": [1.643, 1.667, 1.7], "least_and_most_Bader_charge": [2.18, 2.19]}}, "within_2.9_Å_of_the_walls": {"Al": {"ions_by_number_of_neighbours": {"4": 62}, "shortest_mean_longest_bond_Å": [1.832, 1.881, 1.953], "least_and_most_Bader_charge": [2.49, 2.51]}, "N": {"least_and_most_Bader_charge": [-2.51, -2.41]}, "B": {"ions_by_number_of_neighbours": {"4": 2}, "shortest_mean_longest_bond_Å": [1.628, 1.659, 1.686], "least_and_most_Bader_charge": [2.2, 2.2]}}}}, "gap_on_the_k-mesh,_which_misses_Γ,_in_a_single_domain_and_with_the_walls_eV": {"r²SCAN+rVV10": [5.56, 5.4], "HSE06": [6.32, 6.17]}, "structure_in_r²SCAN+rVV10": {"about": "The atoms within 2.9 Å of the plane where the domains were joined, in Å.", "cell": [[9.88, 0.0, 0.0], [0.0, 10.678, 0.0], [0.008, 2.674, 23.194]], "atoms": ["Al -0.262 4.350 -2.318", "Al 2.256 6.121 -2.320", "N 0.354 6.115 -2.351", "N 2.988 4.371 -2.323", "Al -0.280 9.703 -2.325", "Al 2.173 0.802 -2.314", "N 0.288 0.808 -2.300", "N 2.778 9.704 -2.315", "B 4.630 4.364 -2.309", "Al 7.095 6.082 -2.276", "N 5.187 5.937 -2.306", "N 7.758 4.334 -2.283", "Al 4.665 9.694 -2.294", "Al 7.133 0.788 -2.246", "N 5.256 0.792 -2.312", "N 7.729 9.704 -2.324", "Al -0.316 1.709 -0.766", "Al 2.276 3.471 -0.826", "N 0.348 3.447 -0.815", "N 2.764 1.705 -0.815", "Al -0.272 7.026 -0.825", "Al 2.184 8.794 -0.800", "N 0.276 8.790 -0.804", "N 2.784 7.051 -0.797", "Al 4.663 1.761 -0.846", "Al 7.106 3.421 -0.803", "N 5.168 3.575 -0.972", "N 7.655 1.622 -0.617", "Al 4.696 7.020 -0.802", "Al 7.198 8.836 -0.779", "N 5.287 8.789 -0.785", "N 7.686 7.041 -0.763", "Al 0.338 9.726 0.817", "Al 2.878 0.794 0.806", "N -0.352 0.775 0.854", "N 2.259 9.737 0.816", "Al 0.438 4.379 0.803", "Al 2.873 6.150 0.841", "N -0.161 6.119 0.807", "N 2.345 4.384 0.807", "Al 5.396 9.789 0.806", "B 7.900 0.792 0.830", "N 4.757 0.832 0.780", "N 7.329 9.915 0.813", "Al 5.297 4.410 0.761", "Al 7.813 6.105 0.873", "N 4.786 6.168 0.855", "N 7.200 4.370 0.785", "Al 0.355 7.031 2.344", "Al 2.891 8.819 2.313", "N -0.183 8.812 2.342", "N 2.253 7.049 2.353", "Al 0.377 1.696 2.318", "Al 2.895 3.474 2.332", "N -0.178 3.477 2.308", "N 2.264 1.705 2.310", "Al 5.403 7.037 2.382", "Al 7.830 8.836 2.338", "N 4.798 8.824 2.306", "N 7.310 6.971 2.490", "Al 5.417 1.694 2.267", "Al 7.830 3.486 2.277", "N 4.799 3.474 2.319", "N 7.323 1.623 2.152"]}, "run_times": ["r²SCAN+rVV10 relaxation of the unit cell, with starts or steps proposed by the learned potential PET-MAD, and its Berry phases (4 atoms): 26 s on 8 vCPUs (AMD EPYC).", "r²SCAN+rVV10 relaxations and elastic bands of a clean wall in the DFT code, with starts or steps proposed by the learned potential PET-MAD (60 atoms): 322 s on 8 vCPUs (AMD EPYC).", "r²SCAN+rVV10 single points, with a search for lower electronic states (60 atoms): 61 s on 8 vCPUs (AMD EPYC).", "r²SCAN+rVV10 relaxations of the alloy's two single domains, in the DFT code, with starts or steps proposed by the learned potential PET-MAD (240 atoms): 277 s on 16 vCPUs (AMD EPYC).", "r²SCAN+rVV10 relaxations of the alloy with the wall at one place, in the DFT code, with starts or steps proposed by the learned potential PET-MAD, 5 runs (240 atoms): 163 to 273 s each on 16 vCPUs (AMD EPYC).", "r²SCAN+rVV10 elastic bands of one step of the wall, in the DFT code, with starts or steps proposed by the learned potential PET-MAD, 3 runs (240 atoms): 1,127 to 2,434 s each on 16 vCPUs (AMD EPYC, Intel Xeon).", "r²SCAN+rVV10 single points, with a search for lower electronic states (240 atoms): 577 s on 16 vCPUs (AMD EPYC).", "r²SCAN relaxation of the unit cell, with starts or steps proposed by the learned potential PET-MAD, and its Berry phases (4 atoms): 22 s on 8 vCPUs (AMD EPYC).", "r²SCAN single points, with a search for lower electronic states (240 atoms): 303 s on 16 vCPUs (AMD EPYC).", "PBEsol relaxation of the unit cell, with starts or steps proposed by the learned potential PET-MAD, and its Berry phases (4 atoms): 20 s on 8 vCPUs (AMD EPYC).", "PBEsol single points, with a search for lower electronic states (240 atoms): 307 s on 16 vCPUs (AMD EPYC).", "LDA relaxation of the unit cell, with starts or steps proposed by the learned potential PET-MAD, and its Berry phases (4 atoms): 17 s on 8 vCPUs (AMD EPYC).", "LDA single points, with a search for lower electronic states (240 atoms): 287 s on 16 vCPUs (AMD EPYC).", "HSE06 relaxation of the unit cell, with starts or steps proposed by the learned potential PET-MAD (4 atoms): 19 s on 8 vCPUs (AMD EPYC).", "HSE06 single points, with a search for lower electronic states (240 atoms): 126 s on one H200."]}